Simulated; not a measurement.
{"formula": "FeNi2Pt", "space_group": "P4/mmm", "property": "relaxed structure and formation energy", "method": {"name": "r²SCAN", "program": "dft", "known_error": "On magnetic metals in our tests, it missed measured formation enthalpies by 0.08 eV per atom and volumes by 2% on average. Its competing phases and elements may have used one too. Put on one zero, their energies agreed within 0.13 meV per atom in nine of ten, but about one magnetic run in fifty ended in another state."}, "notes": ["A learned potential took the relaxation's first steps, and DFT finished it. No distortion of lower symmetry was looked for, except any that an order of spins or orbitals brings, so the crystal may be unstable against one.", "The values with spin–orbit coupling rest on a further run, with no atom moved and the spins started along c. All the others leave it out.", "The hull is built from a list of measured and predicted phases of these elements, in the same method. Most of those were relaxed by a learned potential and then loosely by DFT, which in a few left the potential's cell as it was.", "In our tests the cohesive energies of 22 transition metals missed by 0.4 eV per atom on average, and a compound carries its elements' errors in proportion.", "The states at the Fermi level are averaged over about 0.1 eV.", "The formation energy is relative to ferromagnetic bcc Fe, ferromagnetic fcc Ni and fcc Pt.", "Our list of phases has no other structure of this formula, so none was compared.", "r²SCAN puts the magnetic metals Cr, Fe and Co too low in energy beside many of their compounds, so one that has been made can seem unstable, most of all where that element is among its competing phases. In our tests, the formation energies of CoSb, Co₂P, Zr₂Co, HfCo₂, FeGe, FeSi and Cr₃Si lay about 0.1 to 0.2 eV per atom above measured ones, but those of Pt's alloys with Cr or Fe (CrPt₃, FePt, FePt₃ and Fe₃Pt) lay about as far below.", "r²SCAN can give a metal moments that are too large, or that the real one lacks, and can choose the wrong order."], "values": {"formation_energy_eV_per_atom": -0.242, "energy_above_hull_meV_per_atom": 0, "cohesive_energy_eV_per_atom": 5.16, "band_gap_eV": 0.0, "states_at_fermi_level_per_eV_per_atom": 0.55, "unenhanced_sommerfeld_coefficient_mJ_per_K2_per_mol_of_atoms": 1.28, "density_g_per_cm3": 12.47, "volume_Å3_per_atom": 12.26, "magnetic_order": "ferromagnetic", "kind_of_order_is_decided_in_this_method": true, "net_moment_μB_per_formula_unit": 5.32, "formation_energy_with_spin_orbit_eV_per_atom": -0.238, "band_gap_with_spin_orbit_eV": 0.0, "states_at_fermi_level_with_spin_orbit_per_eV_per_atom": 0.55, "dimensions_of_bonding": 3, "is_polar": false, "nearest_neighbours_Å": {"Fe–Ni": 2.59, "Ni–Pt": 2.59}, "neighbours": {"Fe": "8 Ni at 2.59 Å and 4 Pt at 2.59 Å [cuboctahedron]", "Ni": "4 Fe at 2.59 Å, 4 Pt at 2.59 Å and 4 Ni at 2.59 Å [cuboctahedron]", "Pt": "8 Ni at 2.59 Å and 4 Fe at 2.59 Å [cuboctahedron]"}, "shortest_distances_of_other_pairs_Å": {"Fe–Fe": 3.66, "Pt–Pt": 3.66}, "lowest_mixture_of_other_formulas": [{"formula": "Fe2Ni3Pt3", "space_group": "Pmmm", "share_of_atoms": 0.5, "formation_energy_eV_per_atom": -0.266, "structure_is_from": "Alexandria"}, {"formula": "Fe2Ni5Pt", "space_group": "Pbam", "share_of_atoms": 0.5, "formation_energy_eV_per_atom": -0.176, "structure_is_from": "Alexandria"}], "energy_above_that_mixture_meV_per_atom": -21}, "structure": {"cell": {"a": 3.66, "c": 3.66}, "sites": [["Fe", "1a", 0, 0, 0], ["Ni", "2e", 0, 0.5, 0.5], ["Pt", "1c", 0.5, 0.5, 0]], "relaxed_in": "r²SCAN", "before_relaxation": {"source": "a calculated one from the Alexandria database", "space_group": "P4/mmm", "cell": {"a": 3.691, "c": 3.678}, "sites": [["Fe", "1a", 0, 0, 0], ["Ni", "2e", 0, 0.5, 0.5], ["Pt", "1c", 0.5, 0.5, 0]]}}, "notes_on_the_results": {"notes": ["The relaxed crystal is itself among the listed phases, one from Alexandria."]}, "run_times": {"relaxation_and_ground_state": ["The learned potential PET-OMat, first guess at the structure, which DFT may not use (4 atoms): 7 s on 4 vCPUs (Intel Xeon).", "r²SCAN single point, 9 runs: from 7 s (4 atoms, 200 k-points, spin-polarised) to 24 s (8 atoms, 432 k-points, spin-polarised, light settings) on 4 vCPUs (AMD EPYC), summing to 2.3 min.", "r²SCAN single point, 2 runs (spin-polarised): 16 s (16 atoms, 224 k-points, light settings) and 17 s (8 atoms, 900 k-points) on 16 vCPUs (AMD EPYC).", "r²SCAN relaxation (4 atoms, 686 k-points, spin-polarised, 5 steps): 13 s on 4 vCPUs (AMD EPYC).", "r²SCAN relaxation, 2 runs (spin-polarised, 5 steps): 14 s (8 atoms, 392 k-points) and 19 s (4 atoms, 4,312 k-points) on 16 vCPUs (AMD EPYC).", "r²SCAN single point (4 atoms, 864 k-points, spin-polarised, light settings): 22 s on 4 vCPUs (AMD EPYC).", "r²SCAN single point with band energies (4 atoms, 4,312 k-points, bands at 370 k-points, spin-polarised): 16 s on 16 vCPUs (AMD EPYC).", "r²SCAN single point with density of states (4 atoms, 2,662 k-points, spin-polarised): 27 s on 4 vCPUs (AMD EPYC).", "r²SCAN+SOC single point with density of states (4 atoms, 2,662 k-points): 82 s on 16 vCPUs (AMD EPYC).", "Together these used 58 vCPU-minutes."]}}